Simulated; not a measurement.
{"formula": "Pa2N3F", "space_group": "C2/m", "property": "refractive index and optical absorption", "method": {"name": "r²SCAN by independent particles, moved to HSE06's gap, without excitons, local fields, phonons or spin–orbit coupling", "program": "dft", "known_error": "In our tests on 54 crystals with direct gaps over 1.2 eV, it missed the refractive index measured below the gap by 3% on average, while Abbe numbers were about a quarter too high, and absorption near the edge was often only half the measured."}, "notes": ["If p, d or f levels of Pa form a band edge, spin–orbit coupling mixes them, which can brighten a weak or forbidden transition, though not one that parity forbids. r²SCAN misplaces the f levels of Pa, so the transitions from or to them are unreliable.", "The onsets share the error of HSE06's gap. In our three tests on gaps that end in an empty f level, HSE06 without spin–orbit coupling lay 0 to 1.1 eV above the measured optical gap.", "Coordinates of k are in the reciprocal axes of the conventional cell.", "The remaining notes are on the crystal's structure and ground state.", "Few compounds of Pa have been made, so a missing competing phase is likelier than usual.", "The gap in r²SCAN is typically 20 to 30% too narrow, by our tests."], "values": {"refractive_index_at_long_wavelengths": 2.78, "electronic_permittivity": 7.7, "refractive_index_at_589_nm": 2.99, "refractive_index_at_589_nm_by_polarisation": {"at 8° from a": 2.94, "along b": 3.02, "nearly perpendicular to the ab plane": 3.02}, "birefringence_at_long_wavelengths": 0.059, "birefringence_at_589_nm": 0.077, "abbe_number": 9.5, "onset_of_direct_absorption_at_1_per_μm_eV": 3.07, "onset_above_band_gap_eV": 0.13, "onset_of_direct_absorption_at_10_per_μm_eV": 3.35, "direct_absorption_at_589_nm_per_μm": 0, "efficiency_of_an_ideal_solar_cell_0.5_μm_thick_by_direct_absorption_percent": 3.7}, "structure": {"cell": {"a": 12.871, "b": 3.852, "c": 6.7, "beta": 100.14}, "sites": [["Pa", "4i", 0.1276, 0, 0.3926], ["Pa", "4i", 0.3617, 0, 0.1385], ["N", "4i", 0.0662, 0, 0.6887], ["N", "4i", 0.1874, 0, 0.0765], ["N", "4i", 0.3152, 0, 0.4538], ["F", "4i", 0.4445, 0, 0.8249]], "relaxed_in": "r²SCAN", "starting_structure": "a guess, made by putting other elements into another crystal's structure, and relaxing or resizing it with learned potentials"}, "ground_state": {"method": "r²SCAN", "program": "dft", "energy_above_hull_meV_per_atom": 0, "magnetic_order": "none"}, "notes_on_the_results": {"notes": ["Every transition is moved up by 0.89 eV, which makes the least direct gap 2.98 eV, as in HSE06. The band gap in HSE06 is 2.95 eV, and without phonons nothing is absorbed between the two.", "The transition across r²SCAN's least direct gap, at a point near k = (1, 0.31, 0), is forbidden or nearly so: its Kane energy 2|p|²/m is under 0.01 eV. No transition at that point up to 3.0 eV higher has a mean Kane energy of 1 eV.", "The polarisations' onsets lie close together: their spread, from where one reaches 1 per μm to where all do, is 0.03 eV.", "Up to 10 eV, the mean ε₂, smoothed by 0.1 eV, has peaks of 12 at 3.9 eV and 5.4 at 8.2 eV.", "Sunlight (AM1.5G) offers 2.2 mA/cm² above the band gap of 2.95 eV, of which a film 500 nm thick on a mirror, with no reflection at its front, absorbs 1.5. With only the radiative loss of a perfect absorber with that gap, a film's efficiency would be 3.7%.", "Spin–orbit coupling, which is left out, narrows the band gap by 0.06 eV, but hardly changes the least direct one."]}, "run_times": {"this_property": ["HSE06 single point with band energies (12 atoms, 72 k-points, bands at 7 k-points): 1.9 min on 16 vCPUs (AMD EPYC).", "r²SCAN single point with independent-particle optics (12 atoms, 120 k-points, 60-point k-mesh for the optics, 132 bands, k·p interpolation between the k-points): 61 s on 4 vCPUs (AMD EPYC).", "r²SCAN single point with independent-particle optics (12 atoms, 120 k-points, 1 k-point for the optics, 66 empty bands): 25 s on 4 vCPUs (AMD EPYC).", "Together these used 36 vCPU-minutes."]}}